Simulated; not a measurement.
{"formula": "C18H17BrO2S", "space_group": "P-1", "property": "spin–orbit splittings at the band edges", "method": {"name": "r²SCAN with spin–orbit coupling", "program": "dft", "known_error": "In our tests on 11 semiconductors with no atom heavier than tellurium, r²SCAN's split-off energies were typically 5% under the measured ones (in Carrier and Wei, arXiv:cond-mat/0403409), while its gaps are usually too narrow, and its spin splittings have had only one test against measurement (Sakano et al., arXiv:1205.3005)."}, "notes": ["The bands, and so the gap, were made self-consistent with spin–orbit coupling, with no atom moved.", "The crystal has an inversion, which with time reversal keeps every level twofold, so no band's spins are split.", "Coordinates of k are in the reciprocal axes of the conventional cell.", "The remaining notes are on the crystal's structure and ground state.", "In a crystal of molecules, the gap in r²SCAN+rVV10 was typically 35 to 45% narrower than by G₀W₀ in our tests."], "structure": {"cell": {"a": 6.063, "b": 10.932, "c": 12.661, "alpha": 69.9, "beta": 78.35, "gamma": 77.59}, "sites": [["C", "2i", 0.0037, 0.0741, 0.0985], ["C", "2i", 0.0127, 0.7621, 0.3923], ["C", "2i", 0.0316, 0.5953, 0.3102], ["C", "2i", 0.0736, 0.5793, 0.7135], ["C", "2i", 0.0843, 0.2778, 0.9552], ["C", "2i", 0.0831, 0.5052, 0.244], ["C", "2i", 0.1137, 0.6902, 0.7439], ["C", "2i", 0.1305, 0.6982, 0.3142], ["C", "2i", 0.1485, 0.6751, 0.0354], ["C", "2i", 0.1585, 0.15, 0.0215], ["C", "2i", 0.1607, 0.442, 0.613], ["C", "2i", 0.1883, 0.2708, 0.5342], ["C", "2i", 0.2288, 0.8763, 0.8888], ["C", "2i", 0.2741, 0.3787, 0.5358], ["C", "2i", 0.3046, 0.7503, 0.9585], ["C", "2i", 0.313, 0.194, 0.4564], ["C", "2i", 0.3515, 0.7311, 0.2429], ["C", "2i", 0.3901, 0.9564, 0.7993], ["H", "2i", 0.0241, 0.2852, 0.1932], ["H", "2i", 0.0625, 0.9752, 0.1509], ["H", "2i", 0.1268, 0.7768, 0.6684], ["H", "2i", 0.2054, 0.3388, 0.8978], ["H", "2i", 0.2037, 0.1882, 0.4001], ["H", "2i", 0.2729, 0.6631, 0.7803], ["H", "2i", 0.339, 0.1102, 0.0131], ["H", "2i", 0.3262, 0.8183, 0.1685], ["H", "2i", 0.3498, 0.9717, 0.7147], ["H", "2i", 0.3747, 0.0924, 0.5051], ["H", "2i", 0.3752, 0.0545, 0.8071], ["H", "2i", 0.4253, 0.4094, 0.4789], ["H", "2i", 0.441, 0.6496, 0.212], ["H", "2i", 0.4596, 0.752, 0.2918], ["H", "2i", 0.4589, 0.2391, 0.4047], ["H", "2i", 0.4845, 0.7093, 0.9528], ["H", "2i", 0.4331, 0.0915, 0.1972], ["O", "2i", 0.2225, 0.5488, 0.6265], ["O", "2i", 0.5014, 0.5065, 0.1214], ["S", "2i", 0.2569, 0.5083, 0.1141], ["Br", "2i", 0.1345, 0.9045, 0.4023]], "relaxed_in": "r²SCAN+rVV10", "starting_structure": "a measured one from the Crystallography Open Database"}, "values": {"r²SCAN_gap_without_the_coupling_eV": 3.79, "r²SCAN_gap_with_the_coupling_eV": 3.79, "valence_top_at": "near k = (0.46, 0.17, −0.12)", "conduction_bottom_at": "zone-boundary point k = (0.5, 0, 0.5)", "valence_spin_splitting_meV": 0, "valence_spin_splitting_coefficient_α_eV_Å": 0, "conduction_spin_splitting_meV": 0, "conduction_spin_splitting_coefficient_α_eV_Å": 0}, "ground_state": {"method": "r²SCAN+rVV10", "program": "dft", "energy_above_hull_meV_per_atom": 193, "magnetic_order": "none"}, "notes_on_the_results": {"notes": ["Without the coupling, neither edge is a threefold level that lies clear of the other bands, so no split-off energy is given."]}, "run_times": {"this_property": ["r²SCAN single point, 2 runs (78 atoms): 20 s (16 k-points) and 29 s (64 k-points) on 16 vCPUs.", "r²SCAN single point with band energies, 3 runs (78 atoms, 16 k-points): from 11 s (bands at 15 k-points) to 28 s (bands at 60 k-points) on 16 vCPUs (AMD EPYC), summing to 66 s.", "r²SCAN+SOC single point with band energies (78 atoms, 16 k-points, with a search for the band edges over many further k-points): 30 s on 16 vCPUs (AMD EPYC).", "Together these used 39 vCPU-minutes."]}}